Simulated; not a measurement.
{"formula": "Cd4Te3Se", "space_group": "R3m", "property": "point defect", "of": {"defect": "Te on Cd's site", "site": ["Cd", "3a", 0, 0, 0.7424]}, "method": {"name": "HSE06 supercell at one k-point, with the atoms held where r²SCAN+rVV10 left them after a search in PBEsol, and corrected for its size", "program": "VASP 6.6.1, with our DFT code for the band gap and the permittivities, and pydefect 0.10.1 for the correction", "known_error": "This sort of defect wasn't checked systematically, but donors' levels deeper than 0.1 eV were 0.3 eV from measured ones on average, and anion vacancies' 0.5 eV."}, "notes": ["Charges from +4 to −2 were calculated, in a supercell of 56 atoms whose images lie 12.0 Å apart. There, at one mean-value k-point, away from Γ, VASP relaxed 30 defect structures with PBEsol, and then, with r²SCAN+rVV10, the best at each charge that the defect held. A relaxation stops, often at its first step in the second functional, once it is predicted to gain under 4 meV more in the first or 8 meV in the second, and that gain is counted. One that runs out of steps may have up to 50 meV left. The size correction (after Kumagai and Oba) uses a static permittivity of 10.5 to 10.6 by axis. Of three sites it is on the one that is lowest at a charge of +4, by 0.16 and 0.47 eV in PBEsol. Its other charges were started only there, and on another site its levels may differ. Of the four sites that Cd has, only three were calculated.", "The remaining notes are on the crystal's structure and ground state.", "Without spin–orbit coupling, a narrow gap in r²SCAN+rVV10 of a compound of Sb, Te, Hg or Tl can be too wide as well as too narrow.", "With spin–orbit coupling a gap in r²SCAN+rVV10 is usually too narrow, so it needn't be nearer the real one than the gap without."], "caution": "Some of these results are doubtful; see the notes after them.", "values": {"host_band_gap_eV": 1.19, "stable_charges": [2, 1, 0, -2], "further_charges_may_be_stable": true, "transition_levels": [{"charges": "+2/+1", "above_valence_band_eV": 0.15, "below_conduction_band_eV": 1.04}, {"charges": "+1/0", "above_valence_band_eV": 0.42, "below_conduction_band_eV": 0.77}, {"charges": "0/-2", "above_valence_band_eV": 1.15, "below_conduction_band_eV": 0.04}]}, "structure": {"cell": {"a": 4.536, "c": 44.43}, "sites": [["Cd", "3a", 0, 0, 0], ["Cd", "3a", 0, 0, 0.2473], ["Cd", "3a", 0, 0, 0.4948], ["Cd", "3a", 0, 0, 0.7424], ["Te", "3a", 0, 0, 0.184], ["Te", "3a", 0, 0, 0.4315], ["Te", "3a", 0, 0, 0.9364], ["Se", "3a", 0, 0, 0.6829]], "relaxed_in": "r²SCAN+rVV10", "starting_structure": "a calculated one from the Alexandria database"}, "ground_state": {"method": "r²SCAN+rVV10", "program": "our DFT code", "energy_above_hull_meV_per_atom": 14, "magnetic_order": "none"}, "notes_on_the_results": {"notes": ["VASP then ran HSE06 on five of the defect's structures and on the perfect cell, with the atoms held. Those are the states that were stable in r²SCAN or might become so, and the hybrid hasn't tested any other charge. The valence-band top is the perfect cell's highest level, moved by r²SCAN's step from its k-point to the true top, and the gap of 1.2 eV is HSE06's by our DFT code. These values leave out spin–orbit coupling, which narrows the ground state's gap by 0.26 eV.", "As the Fermi level rises through the gap, the defect's charge goes from +2 to +1, then 0, then −2. (+2/+1) lies 0.15 eV above the valence-band top and 1.04 eV below the conduction-band bottom. (+1/0) lies 0.42 eV above the valence-band top and 0.77 eV below the conduction-band bottom. (0/−2) lies 1.15 eV above the valence-band top and 0.04 eV below the conduction-band bottom. It takes more than one electron at once, but there the charge −1 lies 0.01 eV higher, so near that a negative U isn't shown.", "Counting from the valence-band top, the study from r²SCAN+rVV10's energies, in the same gap, has (+2/+1) at 0.08 eV; (+1/0) at 0.36 eV; (0/−1) at 0.99 eV; (−1/−2) at 1.08 eV.", "At a charge of +2, it has 1 Se at 2.76 Å and 3 Te at 2.94 to 2.97 Å, where Cd had 1 Se at 2.64 Å and 3 Te at 2.80 Å. At a charge of +1, with one unpaired electron and 83% of the atoms' spin on two Te, it has 1 Se at 2.76 Å and 3 Te at 2.90 to 3.34 Å, where Cd had 1 Se at 2.64 Å and 3 Te at 2.80 Å, and lies 0.7 Å off the site. At a charge of 0, it has 1 Se at 2.80 Å, 2 Te at 2.91 to 2.95 Å and 1 Cd at 3.10 Å, where Cd had 1 Se at 2.64 Å and 3 Te at 2.80 Å (of which 1 Te is now 3.63 Å away), and lies 1.1 Å off the site. At a charge of −2, it has 1 Se at 2.61 Å, 2 Cd at 2.84 Å and 1 Te at 3.30 Å, where Cd had 1 Se at 2.64 Å and 3 Te at 2.80 Å (of which 2 Te are now 3.81 to 3.83 Å away), and lies 1.9 Å off the site, and one Se atom has moved 1.5 Å away from the defect's site.", "That near the valence-band top, and at so high a charge, (+2/+1) may not lie in the gap at all, given the error of the correction for the cell's size. That near the conduction-band bottom, and at so high a charge, (0/−2) may not lie in the gap at all, given the error of the correction for the cell's size.", "Places off the site weren't searched at a charge of +4, and so small an ion may lie lower at one. Only the nearest neighbours are listed, so longer bonds may be left out.", "The remaining notes are on the crystal's structure and ground state.", "Another structure of this formula, one from the Materials Project in space group Pmm2, lies 6 meV per atom below the crystal."]}, "run_times": {"this_property": ["Our DFT code, r²SCAN single point, 2 runs (8 atoms): 11 s (49 k-points) and 16 s (128 k-points) on 4 vCPUs (AMD EPYC).", "Our DFT code, r²SCAN single point with band energies, 3 runs (8 atoms, 100 k-points): from 12 s (bands at 3 k-points) to 24 s (bands at 59 k-points) on 4 vCPUs, summing to 59 s.", "Our DFT code, HSE06 single point (8 atoms, 100 k-points): 95 s on 16 vCPUs (AMD EPYC).", "Our DFT code, r²SCAN DFPT Γ-point phonons, permittivity and Born charges with their ground state (8 atoms, 100 k-points, 675-point k-mesh for the density and further k-points of its own for the field's response): 1.9 min on 16 vCPUs (AMD EPYC).", "pydefect, finite-size charge corrections, 31 runs: 2 to 3 s each on 4 vCPUs, summing to 75 s.", "Its runs, timed or not, include those on the perfect crystal, and the semilocal search for the defect's structures."]}}